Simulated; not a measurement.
{"formula": "BAs", "space_group": "F-43m", "property": "a dopant's or impurity's charge states, levels and formation energy", "of": {"defect": "interstitial O"}, "series": ["Guests between the atoms in BAs (F-43m)", "O between the atoms in different crystals"], "results": {"r²SCAN": {"method": {"name": "r²SCAN supercell at one k-point, searched from several starting structures in PBEsol, corrected for its size, and set against HSE06's band edges, with the energies of the states that are stable or nearly so from a larger supercell of 128 atoms at four k-points", "program": "VASP 6.6.1 for the supercells and the alignment of the band edges, and our DFT code for the host's permittivities, gap in HSE06 and competing phases, with our own scripts for the search, the relaxations and the size correction", "known_error": "As it's run here, against 10 measured levels of interstitials (all in Si or Ge), this method was 0.08 eV off on average, or 7% of the gap (18% at worst), where guessing mid-gap is 27% off. Any that it didn't find in the gap (2) count as at its edge. That passed our mark. The tests of the method as it's run here weren't blind: the calculation, and our rules for which values count, were refined after results on those cases had been seen, though nothing was fitted to them. Formation energies were checked only for 8 interstitial 3d metals in Si, and were 0.43 eV (16%) from measured ones on average, and mostly too low.", "formation_energies": "They are VASP's, all raised by 0.04 eV, which is our DFT code's difference from it on single points at a charge of 0, each with its own elements. That is because VASP's PAW files here are lighter."}, "values": {"host_band_gap_in_HSE06_eV": 1.83, "stable_charges": [0], "further_charges_may_be_stable": true, "transition_levels": [], "formation_energy_with_fermi_level_at_valence_band_top_eV": {"0": 3.89}, "formation_energy_with_fermi_level_in_mid_gap_eV": 3.89, "growth_for_these_energies": {"favours_the_defect": "most", "chemical_potentials_from_elements_at_0_K_eV": {"O": -4.07}, "in_equilibrium_with": ["the phases into which the crystal would decompose, in its place", "elemental As", "solid B₆As from the Materials Project", "solid B₂O₃ from the Materials Project"]}}, "bader_charges": {"method": "Bader's partition of r²SCAN's density in our DFT code, on VASP's structures and spins, in units of e. They are usually much smaller than formal charges.", "by_the_cell's_charge": {"0": {"guest": -1.46, "nearest_neighbours": [{"element": "B", "count": 1, "mean_charge": 0.99, "in_the_perfect_crystal": 0.21}]}}}, "second_code": {"method": "Our DFT code repeated the stable states in r²SCAN as single points on VASP's structures and spins, with its own PAW files and its own energies of the elements. It then searched each for a lower electronic state, with the spin free and the atoms held. The structures, the band edges, any change in a larger supercell and any hydrogen-like estimate are taken from the first calculation, so those aren't checked.", "formation_energy_from_the_elements_in_mid_gap": {"VASP_eV": -0.21, "dft_eV": -0.18, "difference_as_percent": 17.8}, "search_by_charge": {"0": "It found no state more than 0.05 eV lower."}}}, "HSE06": {"method": {"name": "HSE06 supercell at one k-point, with the atoms relaxed from where r²SCAN left them after a search in PBEsol, and corrected for its size, with r²SCAN's changes of energy in a larger supercell of 128 atoms at four k-points", "program": "Our DFT code, after the semilocal runs in VASP 6.6.1, with our own scripts for the search, the relaxations and the size correction", "known_error": "As it's run here, against 9 measured levels of interstitials (all in Si or Ge), this method was 0.13 eV off on average, or 12% of the gap (28% at worst), where guessing mid-gap is 26% off. Any that it didn't find in the gap (2) count as at its edge. That missed our pass mark, since it lacked over a fifth of the levels. It gave no value for 1 more. The tests of the method as it's run here weren't blind: the calculation, and our rules for which values count, were refined after results on those cases had been seen, though nothing was fitted to them."}, "values": {"host_band_gap_eV": 1.83, "stable_charges": [0], "further_charges_may_be_stable": true, "transition_levels": []}}, "DD-RSH-CAM": {"method": {"name": "DD-RSH-CAM supercell at one k-point, with the atoms relaxed from where r²SCAN left them after a search in PBEsol, and corrected for its size, with r²SCAN's changes of energy in a larger supercell of 128 atoms at four k-points", "program": "Our DFT code, after the semilocal runs in VASP 6.6.1, with our own scripts for the search, the relaxations and the size correction", "known_error": "As it's run here, against 9 measured levels of interstitials (all in Si or Ge), this method was 0.23 eV off on average, or 20% of the gap (54% at worst), and mostly too high, where guessing mid-gap is 26% off. Any that it didn't find in the gap (2) count as at its edge. That missed our pass mark, since it lacked over a fifth of the levels. It gave no value for 1 more. The tests of the method as it's run here weren't blind: the calculation, and our rules for which values count, were refined after results on those cases had been seen, though nothing was fitted to them."}, "values": {"host_band_gap_eV": 1.79, "stable_charges": [0], "further_charges_may_be_stable": true, "transition_levels": []}}}, "agreement": "The functionals r²SCAN, HSE06 and DD-RSH-CAM agree that this defect stays neutral, with no donor or acceptor level. Further charges may be stable in each. These results aren't independent: the hybrids start from r²SCAN's structures and spins, or from each other's, and try no other charge, and r²SCAN takes HSE06's band edges.", "formation_energy_from_the_elements_in_mid_gap": {"about": "The guest comes from its element at 0 K, and any atom that it replaces returns to its own, so no compound limits their chemical potentials. The Fermi level is in the middle of HSE06's gap, and each method has its own lowest charge there. The elements have r²SCAN's structures and magnetic orders in each method, but for weak moments and moves worth under 0.05 eV, and any change that r²SCAN found in a larger supercell is added in each. Unless it's noted otherwise, the r²SCAN and rev-vdW-DF2 values are VASP's, shifted by our DFT code's difference from it on single points in r²SCAN. The HSE06 value comes from the same code and supercells as its levels, with no dispersion forces. The rev-vdW-DF2 value comes from single points in VASP on r²SCAN's structures and spins, at each charge within 0.5 eV of the lowest in r²SCAN. HSE06's and rev-vdW-DF2's formation energies haven't been checked against measurements.", "r²SCAN": {"program": "VASP, shifted towards our DFT code", "charge": 0, "energy_eV": -0.18}, "HSE06": {"program": "our DFT code", "charge": 0, "energy_eV": -0.06, "by_charge_with_fermi_level_at_valence_band_top_eV": {"0": -0.06}}, "rev-vdW-DF2": {"program": "VASP, shifted towards our DFT code", "charge": 0, "energy_eV": -0.27}, "agreement": {"on_the_sign": "too near zero to tell", "spread_eV": 0.21, "spread_as_percent_of_the_mean_size": 124}}, "explaining_quantities": {"about": "These are for the first supercell, and the charges that came out stable, except those whose energy is only an estimate. Each functional relaxes from the last one's structure, and stops once it's predicted to gain under 8 meV more (16 in r²SCAN, after its first step), so distances may be a few hundredths of an Å off its own minimum, or still the last one's. One k-point can split bonds that should be equal, by as much as 6% for a soft centre in a narrow gap, and so a splitting of that size doesn't show a real distortion. A guest's move off its site may be false too. Orbitals are Kohn–Sham ones at the supercell's one k-point, which misses the band edges, and count from that functional's own valence-band top with no correction for the cell's charge, so they aren't transition levels. The nearest atoms needn't all be bonded.", "host_band_edges_on_r²SCAN's_structure_with_the_mean_potentials_aligned": {"r²SCAN": {"valence_band_top_eV": 0.0, "conduction_band_bottom_eV": 1.37}, "HSE06": {"valence_band_top_eV": -0.3, "conduction_band_bottom_eV": 1.52}}, "host_static_permittivity_in_r²SCAN_principal_values": [9.4, 9.4, 9.4], "r²SCAN": {"moments_and_shares": "within VASP's atomic spheres", "by_charge": {"0": {"nearest_atoms_Å": {"B": [1.37, 2.63], "As": [1.75, 2.31]}, "largest_move_of_a_host_atom_Å": 0.47, "the_cell's_moment_μB": 0, "highest_filled_orbital": {"eV": -0.43, "percent_on_the_guest": 0}, "lowest_empty_orbital": {"eV": 2.01, "percent_on_the_guest": 2}}}}, "HSE06": {"moments_and_shares": "Hirshfeld's and Voronoi's, in our DFT code", "by_charge": {"0": {"nearest_atoms_Å": {"B": [1.37, 2.63], "As": [1.73, 2.32]}, "largest_move_of_a_host_atom_Å": 0.47, "the_cell's_moment_μB": 0, "highest_filled_orbital": {"eV": -0.51, "percent_on_the_guest": 0}, "lowest_empty_orbital": {"eV": 2.5, "percent_on_the_guest": 1}}}}, "DD-RSH-CAM": {"moments_and_shares": "Hirshfeld's and Voronoi's, in our DFT code", "by_charge": {"0": {"nearest_atoms_Å": {"B": [1.37, 2.63], "As": [1.72, 2.31]}, "largest_move_of_a_host_atom_Å": 0.46, "the_cell's_moment_μB": 0, "highest_filled_orbital": {"eV": -0.5, "percent_on_the_guest": 0}, "lowest_empty_orbital": {"eV": 2.46, "percent_on_the_guest": 1}}}}}, "structure": {"host": {"relaxed_in": "r²SCAN", "relaxed_by": "our DFT code", "cell": {"a": 4.784}, "sites": [["B", "4a", 0, 0, 0], ["As", "4c", 0.25, 0.25, 0.25]], "starting_structure": "a measured one from the Crystallography Open Database"}, "defect_in_r²SCAN": {"supercell_vectors_Å": [[-7.177, 0.0, 7.177], [0.0, 7.177, 7.177], [-7.177, 7.177, 0.0]], "the_16_nearest_atoms_from_the_guest_by_charge_Å": {"0": [["B", -0.46, -0.49, -1.2], ["As", 1.23, 1.2, 0.34], ["As", -1.62, -1.65, 0.03], ["B", -0.19, 2.24, 1.37], ["B", 2.27, -0.23, 1.37], ["As", -1.46, 0.9, -2.32], ["As", 0.94, -1.49, -2.32], ["B", -2.64, -0.3, 1.25], ["As", -1.41, 0.91, 2.42], ["B", -0.27, -2.67, 1.25], ["As", 0.94, -1.44, 2.42], ["B", 2.15, 2.12, -1.16], ["B", -2.62, 2.11, -1.09], ["B", 2.14, -2.65, -1.1], ["As", -1.41, 3.32, 0.09], ["As", 3.35, -1.45, 0.09]]}}}, "notes": {"on all the methods": ["Charges from 0 to −2 were calculated, in a supercell of 54 atoms whose images lie 10.1 Å apart. There, at one mean-value k-point, away from Γ, VASP relaxed 27 defect structures with PBEsol, and then, with r²SCAN, the best at each charge that the defect held. A relaxation stops, often at its first step in the second functional, once it is predicted to gain under 4 meV more in the first or 8 meV in the second (16 after its first step), and that gain is counted. One that runs out of steps may have up to 50 meV left. The size correction (after Kumagai and Oba) uses a static permittivity of 9.4. Of the structures in PBEsol, 12 began from random places, at a charge of 0. Where PBEsol left other forms near the best there, the lowest few were relaxed in r²SCAN too. Last, two in PBEsol began from the best structure of a nearby charge. That stage found no clearly lower state that is counted. Since the first supercell's size can decide between close structures, two more of them, at a charge of 0, were relaxed in r²SCAN in a larger one too. No clearly lower state came of that.", "At a charge of 0, it has 1 B at 1.37 Å.", "No run was made at a positive charge, since the search stops where PBEsol shows no level of the defect's own for more holes, so such a state isn't ruled out.", "Only its likeliest places and some random ones were calculated, so a lower one may have been missed.", "A guest that takes a host atom's site, and leaves that atom between the others, can count as this defect too, but the search often misses such forms. The values aren't compared with those of the two as separate defects, which may cost less.", "Only the nearest neighbours are listed, so longer bonds may be left out.", "Every value leaves out spin–orbit coupling, which in r²SCAN narrows the host's gap by 0.07 eV (5%).", "The host was relaxed with its symmetry kept. On a coarser k-mesh that both codes took, VASP's gap with the supercell's PAW files differs from our DFT code's in HSE06 by +0.004 eV (+0.2%), and in DD-RSH-CAM by +0.047 eV (+2.6%). The conduction-band bottom is set by our DFT code's gap, so depths below it from VASP's cells would change by as much against VASP's own.", "DD-RSH-CAM's share of exact exchange comes from the electronic permittivity in r²SCAN, and wasn't made self-consistent. Fitted to the screening in the random-phase approximation on r²SCAN's bands, its inverse range is 1.37 Å⁻¹.", "The search can still miss a lower structure. In 91 settled defects of a random sample, twelve further random starting structures at each charge that they held lowered the least energy at some Fermi level by over 0.1 eV in 11, in r²SCAN's first supercell. The median of those falls was 0.4 eV (17% of the gap), and the largest 1.9 eV. Counting unstable charges too, 27 of 424 states fell by over 0.1 eV. This record's values include no such further random structures.", "To scale any error here, 0.1 eV is 5.5% of this crystal's gap in HSE06. The tests and other runs of ours that the methods' notes cite mostly used earlier builds of the programs."], "on r²SCAN": ["Aligned by the mean electrostatic potential, HSE06's valence-band top lies 0.30 eV below r²SCAN's, and its conduction-band bottom 0.15 eV above r²SCAN's, whose gap is 1.37 eV with the supercell's settings. Unless it is said below, a deep level stays put while those edges move, so its depth changes by that edge's shift.", "With r²SCAN, VASP also relaxed the states that are stable or nearly so in a larger supercell, of 128 atoms whose images lie 13.5 Å apart, and corrected them likewise. That changed their energies by +0.37 eV at 0. In that cell they and the perfect crystal were last relaxed with four k-points in place of one, which by itself changed their energies by up to 0.06 eV. The results include those changes, while the structures are the first cell's. Any other charge takes the change of the nearest one that was repeated. Counting from the valence-band top, the first cell alone gave no level in the gap. A still larger cell might move the formation energy by up to as much again, either way.", "The defect is neutral at every Fermi level, with no level in the gap.", "These energies put the crystal 23 meV per atom above its competing phases of other formulas, which is within the functional's error, so it is taken as level with them, which narrows the chemical potentials' range or fixes them. From its element at 0 K, whatever else that would form, it costs 4.07 eV less.", "These numbers aren't settled, and are only for information. With the Fermi level at the valence-band top, the formation energy came out at 9.46 eV at a charge of −1.", "With the Fermi level at the valence-band top, the formation energy is 10.22 eV at a charge of −2. By these runs that charge is never stable, and in a larger cell the defect may not keep it.", "O₂ is taken as no richer than at 1000 K and 1 bar, and all else is at 0 K.", "The chemical potentials rest on energies at 0 K in r²SCAN, by our DFT code, of the elements, the host and any competing phases, each relaxed within its symmetry and searched for lower magnetic states in small cells. Those phases were picked from lists of known and predicted crystals by earlier calculations and learned potentials' estimates, so one may have been missed. Unmeasured cells that seem to be only the host with a little of the guest weren't counted."], "on HSE06": ["Our DFT code then relaxed the perfect cell and three of the defect's structures in HSE06, on the same lattice. The perfect cell's atoms hardly moved. The valence-band top is the perfect cell's highest level, moved by HSE06's step from its k-point to the true top, and the gap of 1.8 eV is HSE06's by our DFT code.", "At each structure's end our DFT code searched for a lower electronic state, with the net spin free. The atoms were held in that search, so it can miss a state that is lower only once they have moved. For the states that count it found none more than 0.03 eV lower.", "With r²SCAN, VASP also relaxed the states that are stable or nearly so in a larger supercell, of 128 atoms whose images lie 13.5 Å apart, and corrected them likewise. That changed their energies by +0.37 eV at 0. In that cell they and the perfect crystal were last relaxed with four k-points in place of one, which by itself changed their energies by up to 0.06 eV. HSE06 wasn't run in that cell, and its energies at those charges are given the same changes. Any other charge takes the change of the nearest one that was repeated.", "The defect is neutral at every Fermi level, with no level found in the gap. No positive state was found to be stable in the gap. No negative state was found to be stable in the gap.", "Counting from the valence-band top, the study from r²SCAN's energies, in the same gap, has no level in the gap.", "The defect's own relaxation in HSE06 gained 0.01 eV at 0, 0.01 eV at −1 and 0.01 eV at −2."], "on DD-RSH-CAM": ["Our DFT code then relaxed the perfect cell and three of the defect's structures in DD-RSH-CAM, on the same lattice. The perfect cell's atoms hardly moved. The valence-band top is the perfect cell's highest level, moved by DD-RSH-CAM's step from its k-point to the true top, and the gap of 1.8 eV is DD-RSH-CAM's by our DFT code. DD-RSH-CAM's share of exact exchange falls from 100% at short range to 11% at long range, which is the inverse of the crystal's electronic permittivity, and is half way between at 0.3 Å.", "At each structure's end our DFT code searched for a lower electronic state, with the net spin free. The atoms were held in that search, so it can miss a state that is lower only once they have moved. For the states that count it found none more than 0.03 eV lower.", "With r²SCAN, VASP also relaxed the states that are stable or nearly so in a larger supercell, of 128 atoms whose images lie 13.5 Å apart, and corrected them likewise. That changed their energies by +0.37 eV at 0. In that cell they and the perfect crystal were last relaxed with four k-points in place of one, which by itself changed their energies by up to 0.06 eV. DD-RSH-CAM wasn't run in that cell, and its energies at those charges are given the same changes. Any other charge takes the change of the nearest one that was repeated.", "The defect is neutral at every Fermi level, with no level found in the gap. No positive state was found to be stable in the gap. No negative state was found to be stable in the gap.", "Counting from the valence-band top, the study from r²SCAN's energies, in HSE06's gap of 1.8 eV, has no level in the gap.", "The defect's own relaxation in DD-RSH-CAM gained 0.02 eV at 0, 0.01 eV at −1 and 0.04 eV at −2."]}, "run_times": ["HSE06 single point, with a search for lower states, in our DFT code (54 atoms): 161 s on 8 vCPUs (AMD EPYC).", "HSE06 relaxation, with a search for lower states, in our DFT code, 4 runs (54 to 55 atoms): 88 to 390 s each on 8 vCPUs (AMD EPYC).", "HSE06 band edges of the host in our DFT code (2 atoms): 7 s on 16 vCPUs (AMD EPYC).", "DD-RSH-CAM single point, with a search for lower states, in our DFT code (54 atoms): 216 s on 8 vCPUs (AMD EPYC).", "DD-RSH-CAM relaxation, with a search for lower states, in our DFT code, 4 runs (54 to 55 atoms): 127 to 435 s each on 8 vCPUs (AMD EPYC).", "DD-RSH-CAM band edges of the host in our DFT code (2 atoms): 8 s on 16 vCPUs (AMD EPYC).", "HSE06 single point of a reference in our DFT code (2 atoms): 10 s on 8 vCPUs (AMD EPYC).", "r²SCAN single point, with a search for lower states, in our DFT code, 2 runs (54 to 55 atoms): 26 to 28 s each on 8 vCPUs (AMD EPYC).", "r²SCAN single point of a reference in our DFT code (2 atoms): 9 s on 8 vCPUs (AMD EPYC)."]}